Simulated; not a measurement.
{"formula": "Sn(SeO3)2", "space_group": "P2_1/c", "property": "point defect", "of": {"defect": "F on O's site", "site": ["O", "4e", 0.2782, 0.1567, 0.1984]}, "method": {"name": "HSE06 supercell at one k-point, with the atoms held where r²SCAN left them after a search in PBEsol, and corrected for its size", "program": "VASP 6.6.1, with our DFT code for the band gap and the permittivities, and pydefect 0.10.1 for the correction", "known_error": "Twenty donors' levels were 0.13 eV from measured ones on average, but the eight deeper than 0.1 eV were 0.3 off and the worst 1.2."}, "notes": ["VASP then ran HSE06 on three of the defect's structures and on the perfect cell, with the atoms held. Those are the states that were stable in r²SCAN or might become so, and the hybrid hasn't tested any other charge. The valence-band top is the perfect cell's highest level, moved by r²SCAN's step from its k-point to the true top, and the gap of 5.0 eV is HSE06's by our DFT code. These values leave out spin–orbit coupling, which hardly changes the ground state's gap.", "Only the nearest neighbours are listed, so longer bonds may be left out.", "The remaining notes are on the crystal's structure and ground state.", "The gap in r²SCAN is typically 20 to 30% too narrow, by our tests."], "caution": "Some of these results are doubtful; see the notes after them.", "values": {"host_band_gap_eV": 4.95, "stable_charges": [1, 0, -1], "transition_levels": [{"charges": "+1/0", "above_valence_band_eV": 2.52, "below_conduction_band_eV": 2.44}, {"charges": "0/-1", "above_valence_band_eV": 3.74, "below_conduction_band_eV": 1.21}]}, "structure": {"cell": {"a": 4.811, "b": 8.594, "c": 7.036, "beta": 111.43}, "sites": [["Sn", "2a", 0, 0, 0], ["Se", "4e", 0.3616, 0.1509, 0.6883], ["O", "4e", 0.0827, 0.0646, 0.7433], ["O", "4e", 0.2782, 0.1567, 0.1984], ["O", "4e", 0.3493, 0.6538, 0.5794]], "relaxed_in": "r²SCAN", "starting_structure": "a calculated one from the Materials Project"}, "ground_state": {"method": "r²SCAN", "program": "our DFT code", "energy_above_hull_meV_per_atom": 0, "magnetic_order": "none"}, "notes_on_the_results": {"notes": ["Charges from +1 to −1 were calculated, in a supercell of 54 atoms whose images lie 9.6 Å apart. There, at one mean-value k-point, away from Γ, VASP relaxed 13 defect structures with PBEsol, and then, with r²SCAN, the best at each charge that the defect held. A relaxation stops, often at its first step in the second functional, once it is predicted to gain under 4 meV more in the first or 8 meV in the second, and that gain is counted. One that runs out of steps may have up to 50 meV left. The size correction (after Kumagai and Oba) uses a static permittivity of 5.3 to 12.5 by axis. Of three sites it is on the one that is lowest at a charge of +1, by 0.00 and 0.18 eV in PBEsol. Its other charges were started only there, and on another site its levels may differ.", "As the Fermi level rises through the gap, the defect's charge goes from +1 to 0, then −1. (+1/0) lies 2.52 eV above the valence-band top and 2.44 eV below the conduction-band bottom. (0/−1) lies 3.74 eV above the valence-band top and 1.21 eV below the conduction-band bottom.", "Counting from the valence-band top, the study from r²SCAN's energies, in the same gap, has (+1/0) at 2.46 eV; (0/−1) at 3.67 eV.", "At a charge of +1, it has 1 Se at 1.99 Å and 1 Sn at 2.11 Å, where O had 1 Se at 1.71 Å and 1 Sn at 2.05 Å, and lies 0.3 Å off the site. At a charge of 0, with one unpaired electron and 65% of the atoms' spin on one Se, it has 1 Sn at 1.97 Å, where O had 1 Se at 1.71 Å and 1 Sn at 2.05 Å (of which 1 Se is now 2.56 Å away), and lies 0.3 Å off the site. At a charge of −1, it has 1 Sn at 1.96 Å, where O had 1 Se at 1.71 Å and 1 Sn at 2.05 Å (of which 1 Se is now 2.82 Å away), and lies 0.5 Å off the site, and one Se atom has moved 0.7 Å away from the defect's site.", "HSE06 often makes so wide a gap too narrow, by a few tenths of an eV or, in the widest, by over 2 eV, so levels may lie further from one edge or both than is given, and one just inside the true gap may be missed.", "Another form of this crystal is 3 meV per atom lower, so this one may be unstable to a distortion that this supercell can't hold."]}, "run_times": {"this_property": ["Our DFT code, r²SCAN single point (18 atoms, 40 k-points): 13 s on 4 vCPUs (AMD EPYC).", "Our DFT code, HSE06 single point with band energies (18 atoms, 24 k-points, bands at 2 k-points): 61 s on 16 vCPUs (AMD EPYC).", "Our DFT code, r²SCAN single point with band energies (18 atoms, 72 k-points, bands at 4 k-points): 25 s on 4 vCPUs (AMD EPYC).", "Our DFT code, r²SCAN DFPT Γ-point phonons, permittivity and Born charges with their ground state (18 atoms, 40 k-points, further k-points of its own for the field's response): 45 s on 16 vCPUs (AMD EPYC).", "pydefect, finite-size charge corrections, 14 runs: 2 to 3 s each on 4 vCPUs, summing to 30 s.", "Its runs, timed or not, include those on the perfect crystal, and the semilocal search for the defect's structures."]}}